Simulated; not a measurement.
{"formula": "KTl2NbS4", "space_group": "Pmn2_1", "property": "orbital make-up of the electronic states", "method": {"name": "r²SCAN+rVV10, with Löwdin's projections of the states", "program": "our DFT code", "known_error": "In our tests on 61 crystals, our DFT code and VASP agreed within 0.05 eV on a centre and 1 point on a share nine times in ten, but another choice of orbitals often changes a share by 10 to 60% of itself, and typically moves a centre by 0.1 eV, or by 0.3 for an early metal's d and 0.7 for a metal's p."}, "notes": ["Our DFT code projects the states on free atoms' orbitals, made orthogonal by Löwdin's method, and our own script averages over energy, so counts and shares are approximate.", "A shell's centre is the mean energy of the middle 80% of its filled states, over all its element's atoms, and its marks are the means around their 10% and 90% points. Its count includes its share of the bonds, so a formally empty shell has one too.", "Energies are from the valence-band top, and states are counted down to −17 eV. A shell may have gaps between its marks, so its centre is a mean and needn't be a level. Weight in a distant band can pull a mark far out, and the centre too.", "The shares of the highest filled and the lowest empty state are means over any states that are degenerate with them. Those within 0.3 eV can differ, since a flatter band nearby can outweigh that state.", "The rest of the states lies in shells that aren't named, such as most elements' outer s, or in no orbital, as between the atoms. Most metals' empty p shells aren't projected on, so their neighbours' counts and shares take in part of that weight.", "These states are calculated without spin–orbit coupling, which would split Tl 6p.", "The remaining notes are on the crystal's structure and ground state.", "The gap in r²SCAN+rVV10 is typically 20 to 30% too narrow, by our tests.", "With spin–orbit coupling a gap in r²SCAN+rVV10 is usually too narrow, so it needn't be nearer the real one than the gap without."], "values": {"filled_shells": {"K 3p": {"electrons_per_atom": 6.0, "centre_eV": -13.05, "lower_mark_eV": -13.1, "upper_mark_eV": -12.6}, "Tl 6s": {"electrons_per_atom": 1.8, "centre_eV": -4.08, "lower_mark_eV": -5.7, "upper_mark_eV": -0.5}, "Tl 6p": {"electrons_per_atom": 1.0, "centre_eV": null, "lower_mark_eV": null, "upper_mark_eV": -1.1}, "Nb 4d": {"electrons_per_atom": 3.8, "centre_eV": null, "lower_mark_eV": null, "upper_mark_eV": -1.4}, "S 3p": {"electrons_per_atom": 4.6, "centre_eV": -1.93, "lower_mark_eV": -3.5, "upper_mark_eV": -0.7}}, "shares_within_0.3_eV_of_the_valence_band_top_percent": {"S 3p": 65, "Tl 6s": 24, "Nb 4d": 7, "Tl 6p": 2, "the rest": 2}, "shares_within_0.3_eV_of_the_conduction_band_bottom_percent": {"Nb 4d": 55, "Tl 6p": 20, "S 3p": 17, "Tl 6s": 1, "the rest": 8}, "shares_of_the_highest_filled_state_percent": {"S 3p": 69, "Tl 6s": 26, "Nb 4d": 2, "Tl 6p": 1, "the rest": 2}, "shares_of_the_lowest_empty_state_percent": {"Nb 4d": 58, "Tl 6p": 25, "S 3p": 12, "the rest": 5}}, "structure": {"cell": {"a": 8.629, "b": 9.369, "c": 6.21}, "sites": [["K", "2a", 0, 0.0999, 0], ["Tl", "4b", 0.1977, 0.3444, 0.4787], ["Nb", "2a", 0, 0.7897, 0.5806], ["S", "2a", 0, 0.0252, 0.4965], ["S", "2a", 0, 0.7738, 0.9489], ["S", "4b", 0.2255, 0.6759, 0.4846]], "relaxed_in": "r²SCAN+rVV10", "starting_structure": "a calculated one from the Alexandria database"}, "ground_state": {"method": "r²SCAN+rVV10", "program": "our DFT code", "energy_above_hull_meV_per_atom": 60, "magnetic_order": "none"}, "notes_on_the_results": {"notes": ["Part of Tl 6p lies far down, among the s bands, which pull its lower mark down to −12.0 eV, and can pull its centre too, which comes out at −3.88 eV, so neither is given as a value.", "Part of Nb 4d lies far down, among the s bands, which pull its lower mark down to −8.5 eV, and can pull its centre too, which comes out at −2.80 eV, so neither is given as a value.", "The highest energy at which K 3p holds most of the states is −12.98 eV, and the next band begins 0.50 eV above that."]}, "run_times": {"this_property": ["Our DFT code, r²SCAN+rVV10 single point with density of states (16 atoms, 36 k-points, 378-point k-mesh for the density of states): 83 s on 16 vCPUs (Intel Xeon)."]}}